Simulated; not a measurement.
{"material": "amorphous SiO₂/largely crystalline HfO₂ with an oxide layer of 75% Th and 25% Ba", "family": "dipole layers between amorphous silica and largely crystalline hafnia", "design": {"dopant": "Th", "codopant": "Ba", "share": 25}, "added_cations_1e14_per_cm2": {"Ba": 1.81, "Th": 5.44}, "method": "Learned potentials made this structure. NEP89 quenched the two films, and PET-MAD relaxed them, and then, with every mass set to 25 u, melted the middle of the stack at 5000 K, held it at 3200 K for 4.5 ps, cooled it to 1400 K in 9 ps and then to 100 K, and relaxed it. r²SCAN at 500 eV (PAW, Γ point, dipole correction) then relaxed it for up to 12 steps, towards 0.12 eV/Å. Atoms tagged 0 stayed where the potentials put them, and those tagged 2 moved as one body. The undoped stacks' and crystalline oxides' values were calculated beforehand in the DFT code, with the same PAW files. A threshold shift is the vacuum step of a blank, which is the same stack with a layer of HfO₂, less this stack's.", "check_against_measurements": "This method missed its check: for six elements, differences between mean shifts were 0.32 V off, where 0.25 was allowed and predicting no change gives 0.44. That supports a large change's direction, and not its size. The other quantities are unchecked. No measured shift was compared for Ba. No measured shift was compared for Th.", "limits": "There is no silicon channel, gate metal or fixed charge, and the layer was put at the interface by hand. The potentials have no explicit long-range electrostatics. PET-MAD's energies favour large dipoles more than r²SCAN's do, so it probably exaggerates differences between layers. The slab's free faces can set its gap. The melt's height is fixed by an assumed volume for each oxide, which the added thickness mostly repeats.", "note": "This is one small glass. Its step scatters from glass to glass by 0.6 to 1.2 V, depending on the layer, so only the mean of many is a prediction. A state's shares are as the DFT code divides it among the atoms, and another division would give other shares.", "zero_of_the_shifts": "The blank only adds HfO₂ to HfO₂, which should shift nothing, yet its vacuum step lies 0.26 ± 0.05 V from that of the stack with no layer, for an unknown cause. So the zero of these shifts is unsure by about that much, and those from the blank were mostly more negative than the measured ones.", "threshold_shift_of_all_cells_V": {"mean": -0.793, "standard_error": 0.072, "cells": 128, "mean_from_the_stack_with_no_layer": -0.529}, "r2SCAN": {"vacuum_step_hafnia_less_silica_eV": -0.326, "slab_gap_eV": 3.844, "highest_filled_state_shares": {"O": 0.96, "Si": 0.0, "Hf": 0.04, "Th": 0.0, "Ba": 0.0}, "lowest_empty_state_shares": {"O": 0.43, "Si": 0.04, "Hf": 0.02, "Th": 0.48, "Ba": 0.03}, "threshold_shift_V": -0.64, "largest_force_left_eV_per_angstrom": 0.092, "dopants": {"Ba": {"effective_coordination_number": 6.47, "oxygen_bond_angstrom": 2.816, "share_of_its_oxygens_on_Si": 0.79, "share_of_its_oxygens_on_Hf": 0.21}, "Th": {"effective_coordination_number": 5.99, "oxygen_bond_angstrom": 2.365, "share_of_its_oxygens_on_Si": 0.57, "share_of_its_oxygens_on_Hf": 0.39}}, "Si_O_Si_bridges": 39, "oxygens_on_one_Si": 18, "O_O_bonds": 0}, "HSE06_on_that_structure": {"vacuum_step_hafnia_less_silica_eV": -0.371, "slab_gap_eV": 5.021}, "structure_from_the_learned_potentials": {"cell_angstrom": [10.5, 10.5, 30.0], "elements": "O Si Si Si O O O Si O O O O O O O Si O O Si Si O O Si O O Si O O Si O Si O Si O Si O O O Si O O O O O Si Si O O O Si O O O O Si O O Si O O O O O Si O Si O Si Si Si O O O O Hf O O O Hf Hf O Hf O Hf Hf O O Hf O O O O Hf O O O O Hf Hf O O O Hf O O Hf O O O O Hf O Hf Hf O O Hf Hf Hf O O O O O O O O O Hf O O Hf Hf Hf Hf O O O O Hf O O O O O O O Th O O O Ba O Th O Th Ba O O O Th O O O Th Th", "tags": "0001010110010101001110110111000101111000000100001001010101111010110001011212121111122222121211121222222211212221121212112122121111212212112221111111111111111111111111", "positions_angstrom": [[7.743, 0.365, 5.738], [9.655, 6.299, 8.357], [7.18, 1.645, 6.614], [8.755, 7.115, 11.311], [1.966, 5.513, 5.941], [2.726, 4.075, 9.817], [10.245, 7.582, 7.572], [2.432, 9.423, 10.531], [1.266, 10.484, 11.029], [6.762, 8.245, 5.544], [7.498, 1.3, 8.192], [9.578, 1.631, 10.501], [8.402, 5.485, 7.707], [5.851, 0.914, 12.141], [0.429, 5.288, 8.279], [9.044, 1.65, 17.007], [3.124, 0.401, 6.965], [3.268, 7.054, 7.703], [7.132, 6.818, 15.731], [2.31, 3.817, 11.338], [6.476, 4.241, 11.237], [9.973, 4.476, 5.987], [5.95, 5.751, 11.098], [5.584, 8.842, 12.457], [5.882, 6.712, 7.532], [10.399, 4.856, 12.826], [7.197, 6.797, 11.151], [6.832, 9.975, 10.316], [1.796, 0.036, 7.835], [5.55, 1.588, 6.414], [4.544, 6.226, 8.29], [2.146, 8.138, 11.489], [3.195, 3.532, 8.382], [9.389, 6.831, 9.857], [9.196, 9.55, 13.272], [0.269, 9.296, 13.772], [8.955, 8.594, 11.961], [1.057, 1.199, 8.729], [6.973, 10.341, 8.74], [4.412, 6.795, 5.405], [4.245, 4.676, 7.907], [9.366, 8.758, 5.553], [4.045, 2.17, 8.49], [3.523, 3.818, 12.364], [7.913, 9.271, 6.133], [8.308, 4.665, 6.31], [7.144, 5.593, 5.506], [2.264, 9.379, 8.88], [1.461, 2.417, 11.27], [2.872, 6.86, 6.125], [5.365, 10.351, 8.382], [9.55, 6.19, 12.402], [7.734, 9.245, 7.782], [3.978, 9.962, 10.78], [6.051, 6.814, 5.92], [8.902, 0.607, 12.989], [7.751, 3.126, 6.284], [5.144, 7.57, 13.359], [8.35, 9.231, 14.621], [5.19, 6.134, 12.555], [7.187, 7.907, 16.953], [1.903, 3.441, 7.369], [4.94, 6.234, 9.893], [0.908, 4.65, 6.846], [1.197, 4.947, 11.821], [5.497, 10.065, 11.362], [0.64, 10.018, 6.864], [0.274, 8.526, 6.373], [4.538, 0.976, 7.532], [0.635, 1.335, 10.315], [1.712, 7.989, 5.735], [6.232, 7.539, 14.545], [8.743, 0.472, 20.743], [2.167, 5.801, 22.774], [10.051, 2.243, 20.413], [10.14, 2.306, 22.567], [1.207, 2.29, 19.185], [2.168, 9.302, 22.777], [4.835, 2.446, 20.462], [4.705, 5.793, 20.516], [8.948, 3.26, 16.66], [9.747, 5.635, 20.329], [3.256, 2.624, 14.77], [3.634, 9.3, 24.174], [6.298, 0.558, 23.072], [7.413, 2.309, 22.775], [4.885, 5.807, 22.59], [6.298, 7.555, 23.073], [0.722, 4.112, 20.915], [4.928, 0.554, 24.547], [0.714, 5.814, 18.888], [7.744, 4.058, 24.591], [7.243, 7.56, 19.088], [3.258, 5.894, 18.992], [6.048, 7.557, 20.869], [7.41, 9.307, 22.777], [6.354, 2.214, 19.009], [3.633, 2.3, 24.174], [8.89, 2.306, 24.155], [10.182, 7.556, 24.522], [7.742, 0.558, 24.59], [10.139, 5.805, 22.567], [3.632, 5.801, 24.172], [4.885, 9.306, 22.591], [0.715, 7.446, 16.041], [2.068, 0.353, 19.039], [2.485, 7.55, 24.591], [0.799, 0.377, 20.838], [2.486, 4.051, 24.59], [4.929, 7.552, 24.548], [1.054, 0.551, 23.055], [9.592, 3.492, 12.859], [2.146, 7.534, 19.423], [1.053, 4.051, 23.052], [3.583, 0.703, 20.328], [2.485, 0.55, 24.595], [7.373, 0.47, 19.247], [8.89, 5.805, 24.155], [2.146, 4.154, 19.348], [5.988, 5.922, 18.858], [10.184, 4.052, 24.523], [7.643, 0.779, 16.949], [10.181, 0.555, 24.523], [4.929, 4.054, 24.549], [5.256, 3.104, 16.366], [4.886, 2.308, 22.591], [8.733, 6.588, 15.504], [0.729, 9.183, 18.77], [4.677, 9.346, 20.47], [0.786, 7.605, 20.915], [2.168, 2.299, 22.776], [3.29, 2.658, 16.791], [1.053, 7.552, 23.052], [8.889, 9.305, 24.155], [9.921, 9.25, 20.438], [7.412, 5.806, 22.776], [8.647, 5.933, 18.319], [5.999, 4.122, 20.916], [7.743, 7.555, 24.589], [6.298, 4.056, 23.073], [10.138, 9.305, 22.567], [6.104, 9.35, 19.015], [3.281, 9.126, 18.927], [8.64, 9.235, 18.717], [6.032, 0.564, 20.937], [10.125, 0.746, 16.2], [9.211, 1.573, 18.626], [4.99, 3.93, 14.146], [3.528, 7.575, 20.876], [0.585, 5.289, 14.255], [8.738, 7.433, 20.508], [0.919, 1.569, 13.965], [6.398, 5.384, 15.928], [6.906, 4.108, 17.918], [2.669, 0.862, 17.188], [7.807, 2.305, 11.844], [6.21, 0.271, 14.907], [3.463, 4.096, 20.891], [1.811, 4.044, 17.102], [3.649, 7.692, 13.985], [9.52, 8.925, 16.554], [8.83, 3.878, 20.049], [3.853, 3.06, 18.714], [6.704, 2.728, 13.8], [1.516, 7.452, 13.538], [10.4, 5.336, 16.618]]}, "structure_after_r2SCAN": {"cell_angstrom": [10.5, 10.5, 30.0], "elements": "O Si Si Si O O O Si O O O O O O O Si O O Si Si O O Si O O Si O O Si O Si O Si O Si O O O Si O O O O O Si Si O O O Si O O O O Si O O Si O O O O O Si O Si O Si Si Si O O O O Hf O O O Hf Hf O Hf O Hf Hf O O Hf O O O O Hf O O O O Hf Hf O O O Hf O O Hf O O O O Hf O Hf Hf O O Hf Hf Hf O O O O O O O O O Hf O O Hf Hf Hf Hf O O O O Hf O O O O O O O Th O O O Ba O Th O Th Ba O O O Th O O O Th Th", "tags": "0001010110010101001110110111000101111000000100001001010101111010110001011212121111122222121211121222222211212221121212112122121111212212112221111111111111111111111111", "positions_angstrom": [[7.743, 0.365, 5.738], [9.655, 6.299, 8.357], [7.18, 1.645, 6.614], [8.666, 7.144, 11.261], [1.966, 5.513, 5.941], [2.78, 4.061, 9.828], [10.245, 7.582, 7.572], [2.368, 9.457, 10.527], [1.165, 10.487, 11.013], [6.762, 8.245, 5.544], [7.498, 1.3, 8.192], [9.509, 1.67, 10.317], [8.402, 5.485, 7.707], [5.74, 0.979, 12.074], [0.429, 5.288, 8.279], [8.843, 1.64, 16.581], [3.124, 0.401, 6.965], [3.268, 7.054, 7.703], [7.181, 6.783, 15.37], [2.169, 3.866, 11.288], [6.225, 4.225, 11.416], [9.973, 4.476, 5.987], [5.822, 5.754, 11.12], [5.47, 8.874, 12.3], [5.882, 6.712, 7.532], [10.305, 4.891, 12.609], [7.128, 6.717, 11.158], [6.802, 10.043, 10.316], [1.796, 0.036, 7.835], [5.55, 1.588, 6.414], [4.544, 6.226, 8.29], [2.145, 8.17, 11.471], [3.195, 3.532, 8.382], [9.318, 6.828, 9.825], [9.138, 9.591, 13.088], [0.138, 9.214, 13.717], [8.85, 8.663, 11.772], [1.057, 1.199, 8.729], [6.973, 10.341, 8.74], [4.412, 6.795, 5.405], [4.245, 4.676, 7.907], [9.366, 8.758, 5.553], [4.045, 2.17, 8.49], [3.199, 3.97, 12.486], [7.913, 9.271, 6.133], [8.308, 4.665, 6.31], [7.144, 5.593, 5.506], [2.264, 9.379, 8.88], [1.383, 2.429, 11.216], [2.872, 6.86, 6.125], [5.365, 10.351, 8.382], [9.492, 6.285, 12.365], [7.734, 9.245, 7.782], [3.874, 10.105, 10.734], [6.051, 6.814, 5.92], [9.091, 0.652, 12.754], [7.751, 3.126, 6.284], [5.028, 7.629, 13.232], [8.165, 9.355, 14.348], [4.933, 6.204, 12.447], [7.13, 7.863, 16.584], [1.903, 3.441, 7.369], [4.9, 6.25, 9.871], [0.908, 4.65, 6.846], [0.988, 4.991, 11.493], [5.4, 10.143, 11.285], [0.64, 10.018, 6.864], [0.274, 8.526, 6.373], [4.538, 0.976, 7.532], [0.563, 1.343, 10.275], [1.712, 7.989, 5.735], [6.254, 7.502, 14.241], [8.546, 0.43, 20.302], [1.963, 5.728, 22.288], [9.826, 2.197, 19.956], [9.936, 2.233, 22.081], [0.911, 2.225, 18.676], [1.964, 9.229, 22.291], [4.622, 2.324, 20.006], [4.51, 5.731, 20.02], [8.854, 3.245, 16.231], [9.583, 5.623, 19.885], [3.634, 2.13, 14.434], [3.429, 9.227, 23.688], [6.094, 0.484, 22.586], [7.209, 2.236, 22.289], [4.681, 5.734, 22.104], [6.094, 7.482, 22.587], [0.532, 4.04, 20.445], [4.724, 0.481, 24.061], [0.553, 5.7, 18.417], [7.539, 3.984, 24.105], [7.075, 7.521, 18.668], [3.072, 5.78, 18.494], [5.844, 7.5, 20.413], [7.206, 9.234, 22.292], [6.066, 2.102, 18.534], [3.429, 2.227, 23.688], [8.686, 2.232, 23.669], [9.978, 7.483, 24.036], [7.538, 0.485, 24.104], [9.934, 5.732, 22.081], [3.428, 5.728, 23.686], [4.681, 9.233, 22.105], [0.776, 7.351, 15.763], [1.888, 0.321, 18.552], [2.281, 7.477, 24.105], [0.606, 0.332, 20.356], [2.281, 3.978, 24.104], [4.724, 7.479, 24.062], [0.849, 0.478, 22.569], [9.451, 3.566, 12.645], [1.966, 7.456, 18.884], [0.849, 3.977, 22.566], [3.365, 0.583, 19.908], [2.281, 0.477, 24.109], [7.164, 0.416, 18.808], [8.686, 5.731, 23.669], [1.952, 4.043, 18.906], [5.81, 5.911, 18.394], [9.979, 3.979, 24.037], [7.445, 0.783, 16.512], [9.976, 0.482, 24.037], [4.724, 3.981, 24.063], [5.044, 3.414, 16.191], [4.682, 2.234, 22.106], [8.798, 6.728, 15.123], [0.537, 9.155, 18.27], [4.464, 9.262, 19.982], [0.604, 7.518, 20.392], [1.964, 2.226, 22.291], [3.185, 2.592, 16.366], [0.848, 7.479, 22.567], [8.685, 9.232, 23.669], [9.744, 9.218, 19.978], [7.208, 5.733, 22.29], [8.501, 5.902, 17.936], [5.804, 4.043, 20.369], [7.539, 7.482, 24.103], [6.094, 3.983, 22.587], [9.934, 9.232, 22.081], [5.901, 9.285, 18.538], [3.084, 9.069, 18.422], [8.461, 9.233, 18.306], [5.826, 0.48, 20.471], [9.992, 0.722, 15.907], [8.879, 1.641, 18.214], [5.107, 3.812, 13.887], [3.32, 7.493, 20.35], [0.595, 5.188, 14.011], [8.556, 7.408, 20.092], [1.023, 1.439, 13.799], [6.628, 5.285, 15.525], [6.837, 4.061, 17.661], [2.434, 0.786, 16.672], [7.794, 2.235, 11.775], [5.792, 0.114, 14.764], [3.274, 4.029, 20.411], [1.695, 3.922, 16.564], [3.637, 7.89, 13.994], [9.45, 8.921, 16.191], [8.622, 3.873, 19.635], [3.502, 2.749, 18.339], [6.831, 2.574, 13.757], [1.503, 7.41, 13.537], [10.264, 5.237, 16.237]]}, "run_times": ["melt and quench of 2 cells with the learned potential PET-MAD, 64 runs (166 atoms): 2,287 to 4,981 s each on 4 vCPUs (AMD EPYC, Intel Xeon).", "r²SCAN relaxation, 128 runs (166 atoms): 161 to 1,592 s each on 16 vCPUs (AMD EPYC, Intel Xeon).", "HSE06 single point, 4 runs (166 atoms): 442 to 631 s each on 16 vCPUs (AMD EPYC)."]}